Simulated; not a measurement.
{"formula": "Ag2Ni2AsO6", "space_group": "C2/m", "property": "surface energy and work function", "of": {"face": "(0 1 0)", "termination": "AgNiO2, with AsO2 at 1.40 Å beneath it as cut"}, "method": {"name": "r²SCAN on a slab", "program": "dft", "known_error": "In our r²SCAN tests on four faces of Fe and Ni, work functions were 0.25 to 1.0 eV too low, and Fe's mean surface energy matched measurement; other magnets' are untested."}, "notes": ["The slab was started in the crystal's magnetic order, and no other was tried at the face.", "The surface stress is rough: in our test on one face of a metal, it went from 0.8 to 1.9 N/m with the mesh and the thickness.", "The moments are sizes, for each element's outermost atoms, however deep those lie. Each is within a sphere whose radius is about 0.4 of its atom's shortest bond, so a change in that bond at the face changes the value by that alone.", "The cut breaks 13.1 Ni–O (2.04 Å) and 6.6 Ag–Ag (2.95 Å) bonds per nm², for the two new faces together.", "The slab's atoms weren't shaken in DFT, so any distortion that orders the orbitals at the face may have been missed. In our tests with a U on six faces whose ions have a choice of orbitals, shaking lowered two surface energies, by 12 and 23%.", "The slab is bare and stoichiometric. A learned potential (PET-OMat) chose its cut and starting positions, from which r²SCAN relaxed it. A reconstruction may have been missed, and no other thickness was tried.", "The remaining notes are on the crystal's structure and ground state.", "Without a U, r²SCAN can turn an insulating oxide or halide with moments into a metal.", "r²SCAN can give a metal moments that are too large, or that the real one lacks, and can choose the wrong order."], "caution": "Some of these results are doubtful; see the notes after them.", "structure": {"cell": {"a": 4.974, "b": 8.836, "c": 6.19, "beta": 98.28}, "sites": [["Ag", "4g", 0, 0.1605, 0], ["Ni", "4h", 0, 0.3369, 0.5], ["As", "2c", 0, 0, 0.5], ["O", "4i", 0.331, 0, 0.6622], ["O", "8j", 0.1309, 0.156, 0.3375]], "relaxed_in": "r²SCAN", "starting_structure": "a calculated one from the Alexandria database", "slab": {"atoms": 33, "thickness_A": 13.3, "surface_cell": {"a": 4.97, "b": 6.19, "gamma": 81.7}}}, "values": {"surface_energy_J_per_m2": 0.84, "work_function_eV": 4.87, "tensile_surface_stress_averaged_over_directions_N_per_m": -0.8, "outer_atoms_move_out_from_slab_middle_A": {"O": -0.13, "Ag": -0.16, "Ni": -0.21}, "moment_within_spheres_of_topmost_atoms_μB": {"Ni": 1.38}, "their_moment_within_spheres_in_the_crystal_μB": {"Ni": 1.34}}, "ground_state": {"method": "r²SCAN", "program": "dft", "energy_above_hull_meV_per_atom": 35, "magnetic_order": "ferromagnetic", "kind_of_order_is_decided_in_this_method": false}, "notes_on_the_results": {"notes": ["In r²SCAN+U (U = 2.4 eV on Ni) the crystal is a metal. Here it's relaxed and cut without the U, which our slabs keep only for closed shells, or for magnets with a clear gap. The slab's d or f electrons may still have settled in other orbitals than the crystal's, which isn't checked directly.", "The remaining notes are on the crystal's structure and ground state.", "The magnetic order is undecided, since the lowest states are too close to rank with confidence.", "The ground state's Fermi level lies about 0.3 eV below a gap of about 1.1 eV, with 1 hole between them for every 11 atoms."]}, "run_times": {"this_property": ["The learned potential PET-OMat, first guess at the structure, which DFT may not use (11 atoms): 10 s on 4 vCPUs (AMD EPYC).", "The learned potential PET-OMat, screening and relaxations of candidate slabs, 3 runs (at most 96 atoms): from 62 s (1 face) to 5.6 min (14 faces) on 16 vCPUs (AMD EPYC), summing to 8.0 min.", "r²SCAN relaxation in a fixed cell, 3 runs (spin-polarised, cell with vacuum): from 3.3 min (33 atoms, 48 k-points, 10 steps) to 4.6 min (55 atoms, 25 k-points, 7 steps) on 16 vCPUs (Intel Xeon), summing to 11 min.", "r²SCAN single point, 6 runs (spin-polarised): from 48 s (11 atoms, 11×11×11 k-mesh) to 5.2 min (55 atoms, 56 k-points, cell with vacuum) on 16 vCPUs (Intel Xeon), summing to 15 min.", "r²SCAN single point with band energies (22 atoms, 121 k-points, bands at 38 k-points, spin-polarised, cell with vacuum): 2.9 min on 16 vCPUs (Intel Xeon).", "Together these used 10 vCPU-hours.", "These runs were for 3 cuts of its faces together."]}}